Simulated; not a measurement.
{"formula": "Y3ScP4", "space_group": "Cmmm", "property": "electric field gradients and quadrupole couplings", "method": {"name": "r²SCAN", "program": "dft", "known_error": "In our tests on 74 crystals, 83 quadrupole couplings of various elements lay typically 10% from the measured ones, and within 25% four times in five, though small ones can be far off."}, "notes": ["The gradients are for atoms at rest. Vzz is the tensor's principal value of largest size. A coupling is the size of eQVzz/h, for the isotope's tabulated quadrupole moment Q (Stone, IAEA, INDC(NDS)-0833, 2021). A site's number counts its element's sites in the structure's order."], "caution": "Some of these results are doubtful; see the notes after them.", "structure": {"cell": {"a": 7.912, "b": 11.195, "c": 3.96}, "sites": [["Y", "2a", 0, 0, 0], ["Y", "4f", 0.25, 0.25, 0.5], ["Sc", "2b", 0.5, 0, 0], ["P", "4h", 0.2598, 0, 0.5], ["P", "4i", 0, 0.2549, 0]], "relaxed_in": "r²SCAN", "starting_structure": "a calculated one from the Alexandria database"}, "values": {"sites": {"Y1": {"Vzz_1e21_V_per_m2": -0.19, "asymmetry": 0.87}, "Y2": {"Vzz_1e21_V_per_m2": 0.23, "asymmetry": 0.08}, "Sc": {"Vzz_1e21_V_per_m2": -0.09, "asymmetry": 0.08, "Vzz_axis": "along b (towards a neighbouring P)", "isotope": "45Sc", "quadrupole_coupling_size_MHz": 0.505, "highest_NQR_line_MHz": 0.108}, "P1": {"Vzz_1e21_V_per_m2": -1.1, "asymmetry": 0.05}, "P2": {"Vzz_1e21_V_per_m2": 1.12, "asymmetry": 0.03}}}, "ground_state": {"method": "r²SCAN", "program": "dft", "energy_above_hull_meV_per_atom": 24, "magnetic_order": "none"}, "notes_on_the_results": {"notes": ["At Y1, Y2, P1 and P2, a coarser mesh of k-points may change the gradient by up to a quarter, or by 0.04 × 10²¹ V/m² where it is small.", "Where the asymmetry is near 1, Vzz's sign and axis say little."]}, "run_times": {"this_property": ["r²SCAN single point with electric field gradients, 2 runs (8 atoms): 7 s (1,024 k-points) and 11 s (2,376 k-points) on 16 vCPUs (AMD EPYC)."]}}